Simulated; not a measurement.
{"formula": "ZnCr3(SO4)6", "space_group": "R3", "property": "magnetic moments under pressure", "method": {"name": "r²SCAN+U (U = 1 eV on Cr), from cells of slightly less and more volume with the shape and atoms relaxed, at 0 K", "program": "dft", "known_error": "In our tests of r²SCAN on three strongly magnetic metals, the net moment's fall with pressure was within 12% of the measured one in two of them, but three times too small in YFe₂, and in 29 crystals whose d ln m/d ln V was 1 or more, another meta-GGA found no magnetic order in half, and typically differed by a factor of two in the rest."}, "notes": ["The remaining notes are on the crystal's structure and ground state.", "r²SCAN+U can choose the wrong magnetic order, or give one to a crystal that really has none."], "caution": "The crystal's structure or ground state is in some doubt; see the notes after the results.", "values": {"log_moment_slope_with_log_volume": 0.26, "hydrostatic_bulk_modulus_GPa": 59.0}, "structure": {"cell": {"a": 8.155, "c": 22.097}, "sites": [["Zn", "3a", 0, 0, -0.0019], ["Cr", "3a", 0, 0, 0.2072], ["Cr", "3a", 0, 0, 0.4946], ["Cr", "3a", 0, 0, 0.7007], ["S", "9b", 0.0009, 0.7098, 0.1006], ["S", "9b", 0.0529, 0.3779, 0.2681], ["O", "9b", 0.047, 0.8315, 0.4438], ["O", "9b", 0.0854, 0.8602, 0.7505], ["O", "9b", 0.0869, 0.8526, 0.0536], ["O", "9b", 0.1421, 0.6874, 0.825], ["O", "9b", 0.1478, 0.4611, 0.2101], ["O", "9b", 0.1619, 0.4669, 0.9302], ["O", "9b", 0.1853, 0.4255, 0.6138], ["O", "9b", 0.1992, 0.4441, 0.317]], "relaxed_in": "r²SCAN+U (U = 1 eV on Cr)", "starting_structure": "a calculated one from the Materials Project"}, "ground_state": {"method": "r²SCAN+U", "program": "dft", "energy_above_hull_meV_per_atom": 18, "magnetic_order": "ferromagnetic"}, "notes_on_the_results": {"notes": ["With 2% less and more volume (steps of 0.02 in ln V), and the shape and atoms relaxed, in the same magnetic order, the pressure changes by +1.23 and −1.13 GPa, which is a bulk modulus of 59.0 GPa. Each 1% of volume changes a by 0.37% and c by 0.25%.", "The integral of the spin density's size, which is 0.27 μB per atom, changes by −0.55% when squeezed and by +0.50% when stretched, so d ln m/d ln V is 0.26. The net moment doesn't change.", "The remaining notes are on the crystal's structure and ground state.", "The ground state's Fermi level lies about 0.1 eV below a gap of about 2.7 eV, with 1 hole between them for every 34 atoms. A functional without exact exchange, or a high symmetry, can spread out a carrier that the real crystal traps.", "The crystal comes out as a metal with its U, which suits insulators: a U favours moments, and an order of charges or orbitals that would open a gap can be missed."]}, "run_times": {"this_property": ["r²SCAN+U relaxation in a fixed cell, 5 runs (34 atoms, 6×6×6 k-mesh, spin-polarised): from 96 s (3 steps) to 5.2 min (10 steps) on 16 vCPUs (AMD EPYC), summing to 17 min."]}}